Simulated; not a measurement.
{"formula": "WS2", "space_group": "R3m", "property": "Bader charges", "method": {"name": "r²SCAN+rVV10, with Bader's analysis of the density", "program": "our DFT code", "known_error": "In our tests on over 100 crystals, our DFT code's and VASP's mean charges of an element differed by 0.01 e in the median, and by about 0.3 e at most, in perchlorates, where our DFT code's match a calculation with all the electrons."}, "notes": ["A Bader charge is not an oxidation state: in a salt it's usually smaller, and in an alloy it also counts how the atoms share the space.", "Our own script averages the atoms' charges, and gives any maximum of the density on a bond between two like atoms of a non-metal or metalloid to those atoms.", "The values leave out spin–orbit coupling.", "The remaining notes are on the crystal's structure and ground state.", "The gap in r²SCAN+rVV10 is typically 20 to 30% too narrow, by our tests.", "With spin–orbit coupling a gap in r²SCAN+rVV10 is usually too narrow, so it needn't be nearer the real one than the gap without."], "values": {"mean_charges_e": {"W": 1.45, "S": -0.73}, "mean_basin_volumes_Å3": {"W": 12.7, "S": 20.8}}, "structure": {"cell": {"a": 3.172, "c": 18.713}, "sites": [["W", "3a", 0, 0, 0], ["S", "3a", 0, 0, 0.2499], ["S", "3a", 0, 0, 0.4168]], "relaxed_in": "r²SCAN+rVV10", "starting_structure": "a measured one from the Crystallography Open Database"}, "ground_state": {"method": "r²SCAN+rVV10", "program": "our DFT code", "energy_above_hull_meV_per_atom": 0, "magnetic_order": "none"}, "run_times": {"this_property": ["Our DFT code, r²SCAN+rVV10 single point with Bader charges (3 atoms, 722 k-points): 15 s on 4 vCPUs (Intel Xeon)."]}}